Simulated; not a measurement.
{"formula": "C15H11FO", "space_group": "P-1", "property": "orbital make-up of the electronic states", "method": {"name": "r²SCAN+rVV10, with Löwdin's projections of the states", "program": "our DFT code", "known_error": "In our tests on 61 crystals, our DFT code and VASP agreed within 0.05 eV on a centre and 1 point on a share nine times in ten, but another choice of orbitals often changes a share by 10 to 60% of itself, and typically moves a centre by 0.1 eV, or by 0.3 for an early metal's d and 0.7 for a metal's p."}, "notes": ["Our DFT code projects the states on free atoms' orbitals, made orthogonal by Löwdin's method, and our own script averages over energy, so counts and shares are approximate.", "A shell's centre is the mean energy of the middle 80% of its filled states, over all its element's atoms, and its marks are the means around their 10% and 90% points. Its count includes its share of the bonds, so a formally empty shell has one too.", "What a shell has below the lowest energy that is counted, as in the 2s bands of N, O and F, is left out, so its count can be short.", "Energies are from the valence-band top, and states are counted down to −12 eV. A shell may have gaps between its marks, so its centre is a mean and needn't be a level. Weight in a distant band can pull a mark far out, and the centre too.", "The shares of the highest filled and the lowest empty state are means over any states that are degenerate with them. Those within 0.3 eV can differ, since a flatter band nearby can outweigh that state.", "The rest of the states lies in shells that aren't named, such as most elements' outer s, or in no orbital, as between the atoms.", "The remaining notes are on the crystal's structure and ground state.", "In a crystal of molecules, the gap in r²SCAN+rVV10 was typically 35 to 45% narrower than by G₀W₀ in our tests."], "structure": {"cell": {"a": 5.801, "b": 7.261, "c": 12.748, "alpha": 94.78, "beta": 94.83, "gamma": 94.04}, "sites": [["C", "2i", 0.0008, 0.1956, 0.4532], ["C", "2i", 0.0183, 0.9595, 0.8363], ["C", "2i", 0.0566, 0.115, 0.2654], ["C", "2i", 0.092, 0.8876, 0.6538], ["C", "2i", 0.0922, 0.6796, 0.3733], ["C", "2i", 0.1337, 0.5709, 0.1884], ["C", "2i", 0.1648, 0.7354, 0.4748], ["C", "2i", 0.2277, 0.596, 0.2943], ["C", "2i", 0.2431, 0.0406, 0.8545], ["C", "2i", 0.2548, 0.487, 0.1106], ["C", "2i", 0.3188, 0.9691, 0.6757], ["C", "2i", 0.3947, 0.0484, 0.7767], ["C", "2i", 0.4324, 0.5496, 0.7581], ["C", "2i", 0.4481, 0.5349, 0.3198], ["C", "2i", 0.4721, 0.4258, 0.1372], ["H", "2i", 0.0365, 0.382, 0.8317], ["H", "2i", 0.0876, 0.3014, 0.6524], ["H", "2i", 0.0936, 0.0445, 0.0999], ["H", "2i", 0.1796, 0.4662, 0.0294], ["H", "2i", 0.2312, 0.1791, 0.2834], ["H", "2i", 0.2642, 0.5991, 0.7375], ["H", "2i", 0.3441, 0.7297, 0.5055], ["H", "2i", 0.4361, 0.9743, 0.6139], ["H", "2i", 0.4348, 0.6431, 0.9229], ["H", "2i", 0.4327, 0.884, 0.2047], ["H", "2i", 0.4744, 0.4461, 0.5993], ["O", "2i", 0.2118, 0.2089, 0.4779], ["F", "2i", 0.317, 0.1173, 0.9529]], "relaxed_in": "r²SCAN+rVV10", "starting_structure": "a measured one from the Crystallography Open Database"}, "values": {"filled_shells": {"C 2p": {"electrons_per_atom": 2.8, "centre_eV": -4.65, "lower_mark_eV": -9.4, "upper_mark_eV": -0.8}, "H 1s": {"electrons_per_atom": 0.7, "centre_eV": -5.65, "lower_mark_eV": -9.7, "upper_mark_eV": -2.9}, "O 2p": {"electrons_per_atom": 4.6, "centre_eV": -2.81, "lower_mark_eV": -6.2, "upper_mark_eV": -0.2}, "F 2p": {"electrons_per_atom": 5.3, "centre_eV": -6.01, "lower_mark_eV": -9.2, "upper_mark_eV": -3.2}}, "shares_within_0.3_eV_of_the_valence_band_top_percent": {"C 2p": 56, "O 2p": 41, "H 1s": 1, "the rest": 3}, "shares_within_0.3_eV_of_the_conduction_band_bottom_percent": {"C 2p": 80, "O 2p": 15, "F 2p": 1, "the rest": 3}, "shares_of_the_highest_filled_state_percent": {"C 2p": 89, "O 2p": 9, "F 2p": 1, "the rest": 1}, "shares_of_the_lowest_empty_state_percent": {"C 2p": 77, "O 2p": 18, "F 2p": 1, "H 1s": 1, "the rest": 3}}, "ground_state": {"method": "r²SCAN+rVV10", "program": "our DFT code", "energy_above_hull_meV_per_atom": 219, "magnetic_order": "none"}, "notes_on_the_results": {"notes": ["The remaining notes are on the crystal's structure and ground state.", "Its volume ends 5% smaller than in the measured structure from which it began. The calculation leaves out thermal and zero-point expansion."]}, "run_times": {"this_property": ["Our DFT code, r²SCAN+rVV10 single point with density of states (56 atoms, 60 k-points, 400-point k-mesh for the density of states): 2.8 min on 16 vCPUs (Intel Xeon)."]}}